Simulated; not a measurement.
{"material": "amorphous Si₆₇B₂₁H₁₂ at 2.285 g/cm³", "nominal_atomic_percent": {"B": 21.0, "H": 12.0, "Si": 67.0}, "how_its_cells_were_made": "Learned potentials (NEPs) cooled 6 melts of about 109 atoms (starting temperature 2200 to 2500 K) at 5.2 to 320 K/ps, at the stated density. Of several coolings of each, the amorphous one of lowest energy was annealed by the learned potential PET-MAD. The amorphous ones were 6 from NEP89. VASP, in r²SCAN+rVV10 without spin, then relaxed each glass's atoms at 0 K. Springs hindered gas molecules from forming while it was hot. The density is an input. So fast a quench leaves far more dangling bonds than a real film has, and the composition may really crystallise or unmix.", "cell": "Number 4 of 6. One cell's values scatter about the glass's.", "atoms_in_the_cell": {"B": 23, "H": 13, "Si": 73}, "structure": {"method": "A learned potential's quench, last relaxed in r²SCAN+rVV10 by our DFT code.", "cubic_cell_side_angstrom": 11.888, "positions_angstrom": {"B": [[7.09, 2.38, 2.15], [8.05, 3.17, 3.32], [9.47, 9.96, 1.72], [3.24, 7.85, 6.81], [6.02, 10.79, 1.4], [7.05, 10.66, 7.49], [6.34, 9.52, 0.25], [5.11, 11.7, 10.42], [0.76, 11.88, 4.97], [8.34, 0.9, 8.82], [3.1, 0.65, 7.57], [10.03, 6.36, 2.46], [5.87, 11.54, 6.56], [1.29, 4.46, 3.12], [8.87, 2.5, 1.94], [6.5, 2.4, 3.83], [7.16, 9.18, 4.2], [5.81, 10.18, 10.69], [4.15, 11.07, 7.28], [5.57, 1.2, 11.33], [4.77, 0.77, 7.21], [4.28, 6.58, 7.47], [10.48, 2.11, 2.37]], "H": [[4.36, 10.49, 8.32], [3.01, 1.24, 8.62], [6.02, 3.92, 7.04], [4.2, 0.01, 9.68], [5.24, 2.78, 9.05], [1.8, 2.49, 0.38], [6.53, 3.2, 1.45], [4.83, 5.72, 6.73], [11.07, 3.14, 2.37], [0.63, 10.71, 4.69], [5.05, 4.74, 4.92], [2.27, 11.14, 10.15], [0.59, 3.48, 3.16]], "Si": [[10.63, 8.78, 4.89], [8.42, 2.94, 8.76], [10.22, 8.17, 10.98], [6.94, 6.37, 10.5], [10.56, 3.77, 8.84], [11.0, 10.35, 10.35], [6.62, 0.54, 4.75], [1.52, 3.37, 11.1], [0.73, 8.06, 3.92], [0.44, 10.13, 8.33], [0.19, 2.01, 9.82], [9.05, 3.7, 0.32], [11.15, 4.2, 11.15], [6.69, 9.42, 9.02], [8.64, 4.9, 2.34], [5.3, 3.0, 10.55], [8.92, 11.35, 7.32], [2.35, 7.04, 5.24], [7.05, 7.66, 0.6], [3.05, 10.39, 11.19], [3.64, 1.99, 5.88], [2.66, 1.41, 2.06], [11.07, 5.74, 7.69], [3.45, 4.49, 10.46], [6.54, 6.03, 2.2], [2.14, 3.53, 6.8], [1.48, 4.92, 5.05], [5.97, 10.55, 3.36], [6.02, 7.54, 3.88], [9.42, 7.35, 7.68], [7.5, 3.98, 6.88], [11.78, 6.45, 10.71], [1.17, 0.13, 7.0], [9.35, 7.92, 1.27], [8.39, 7.9, 9.6], [11.04, 1.0, 4.24], [3.02, 5.14, 8.29], [11.33, 10.58, 1.16], [9.02, 0.03, 5.01], [1.4, 9.39, 0.66], [8.96, 9.89, 3.67], [5.37, 7.37, 9.04], [2.41, 9.11, 2.71], [1.09, 6.4, 8.74], [10.42, 9.45, 7.14], [4.3, 5.58, 1.8], [8.2, 2.48, 5.21], [6.37, 0.44, 8.54], [4.33, 0.03, 0.65], [0.17, 2.33, 7.43], [8.97, 11.85, 10.49], [10.57, 2.89, 5.54], [0.21, 6.14, 2.55], [0.16, 0.87, 1.77], [3.62, 8.3, 10.28], [1.19, 7.04, 0.61], [7.4, 4.07, 10.57], [3.74, 7.29, 3.31], [11.1, 5.13, 5.49], [5.79, 7.22, 6.21], [3.91, 9.56, 6.04], [7.98, 6.25, 6.16], [3.7, 10.53, 3.96], [6.76, 0.84, 0.97], [3.31, 6.45, 11.76], [3.11, 3.73, 2.64], [9.67, 6.64, 4.47], [2.1, 8.43, 8.4], [4.8, 3.38, 4.34], [6.46, 9.47, 6.02], [10.92, 0.72, 11.47], [8.01, 10.69, 0.5], [2.56, 0.63, 4.29]]}}, "density": {"method": "It's an input.", "g_per_cm3": 2.29}, "pressure": {"method": "The static pressure at that density, in r²SCAN+rVV10 by our DFT code.", "known_error": "It was within 1.5 GPa of VASP's in 19 films. It depends on the quench, and isn't a prediction of a deposited film's stress.", "gpa": 0.2}, "thermal_conductivity": {"method": "Calculated by the harmonic theory of Allen and Feldman, in r²SCAN+rVV10 without spin, by our plane-wave PAW DFT code. That relaxed the cell's atoms again at its volume, to 0.003 eV/Å, and found its force constants by perturbation theory, at 500 eV and the k-point (¼, ¼, ¼). They were interpolated to 4×4×4 wavevectors. The long-ranged forces of the Born charges are left out in this cell, where the filled and empty levels at that k-point, which may be a defect's, lie within 0.5 eV, and the levels there are smeared by 0.05 eV. A mode's diffusivity sums its couplings to the others by the heat flux, and we gave that sum's delta function a Gaussian's standard deviation of 1.2 meV, which is four spacings of the lower half of the modes. The modes have Bose–Einstein statistics, and the structure is frozen at every temperature. Anharmonicity, the long free paths of sound waves, any electrons' heat and a film's interfaces are left out.", "known_error": "It failed its check, and can read far too low. For 17 films of silicon nitride, silicon and carbon at room temperature, it gave a median 0.7 of the measured value, and 0.4 to 1.0 for eight in ten. It told them apart no better than one constant does. Hydrogenated silicon came out at a third of the measured value, and a bulk diamond-like carbon at under a tenth. Three carbon films read 0.8 to 1.5 at room temperature, and 0.4 to 0.9 at 100 K.", "cautions": ["Some of these results are doubtful; see the notes after them."], "at_300_k_w_per_m_k": 0.716, "along_x_y_and_z_at_300_k_w_per_m_k": [0.688, 0.717, 0.744], "by_temperature_w_per_m_k": {"100 K": 0.431, "150 K": 0.564, "200 K": 0.641, "250 K": 0.687, "300 K": 0.716, "400 K": 0.749, "500 K": 0.765, "600 K": 0.775}, "notes_on_the_results": {"cautions": ["In this cell, halving or doubling the Gaussian changes the value at 100 K by 13%."]}}, "run_times": ["r²SCAN+rVV10 relaxation, perturbation theory and Allen–Feldman sums in our DFT code (109 atoms): 686 s on 16 vCPUs (AMD EPYC)."]}